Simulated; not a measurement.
{"material": "amorphous Hf₀.₉Mg₀.₁O₁.₉ on 4H-SiC", "family": "amorphous insulators on GaN and silicon carbide", "design": {"channel": "4H-SiC", "host": "Hf", "guest": "Mg", "share": 0.1, "nitrogen": 0}, "what": "one cell of amorphous Hf₀.₉Mg₀.₁O₁.₉", "formula": "Hf32Mg4O68", "method": "Quenched from the melt with the learned potential PET-MAD, which also gave the vibrations, and relaxed with its cell in r²SCAN (our DFT code). The gap with vibrations is from one snapshot, so its difference from the gap at rest is noisy. A gap is at Γ. It passes over one filled level for every 20 anions, and up to as many empty ones that are spread over fewer than ten atoms. The optical permittivity is from r²SCAN in VASP.", "check_against_measurements": {"summary": "Barriers for holes were compared with 18 photoemission values from three groups, mostly of simple oxides on GaN. A change of insulator within one group's values was 0.63 eV off, against 1.03 eV for predicting no change, but among the metal oxides alone it was hardly better than predicting no change. Barriers for electrons failed the same check (1.6 eV off, no better than no change), and oxynitrides, the interface's own dipole and the other properties are unchecked.", "properties": {"barrier for holes": {"bar": "missed, with an error in a change of 0.63 eV, where 0.5 was allowed and predicting no change gives 1.03", "least_change_taken_as_resolved": "0.65 eV"}}, "failed": {"barrier for electrons": "an error in a change of 1.63 eV, against a bar of 0.50 and 1.60 for predicting no change"}}, "known_limit": "Against 12 measured cases on GaN and SiC, ten of this method's conduction edges were within about 0.8 eV, as often high as low. MgO's was about 3 eV too low, and that of an oxide of Al and Ti 1.5 eV too high. So a change in the barrier for electrons between insulators was no better than predicting none.", "caveats": ["By our own rule, a cell is partly crystallised if its cations' strongest Bragg peak is over half a perfect crystal's. Glassy ones have 0.15 to 0.4 of it, and some lie between.", "The hybrid's gaps of these glasses can miss those of real films by about 2 eV either way. Silica's is 9.9 eV against a measured 8.9 (Afanas'ev and Stesmans, 2000), and MgO's barriers on GaN are 2.3 eV for holes and 0.1 for electrons, against a measured 1.2 and 2.8 (Supardan and colleagues, 2019)."], "quench_ps": 14.4, "partly_crystallised": false, "density_g_cm3": 8.718, "optical_permittivity_zz": 4.069, "gap_ev": {"r2scan": 4.65, "hse06": 5.72, "dielectric_dependent_pbe0": 6.434, "dielectric_dependent_pbe0_with_vibrations": 5.997}, "cations": {"Hf": {"anions_around": 6.594, "median_bond_angstrom": 2.115}, "Mg": {"anions_around": 4.75, "median_bond_angstrom": 2.012}}, "largest_force_left_ev_angstrom": 0.061, "structure_from_learned_potential": {"lattice_angstrom": [[10.978, 0.0, 0.0], [0.0, 10.978, 0.0], [0.0, 0.0, 10.978]], "sites_fractional": [["Hf", 0.4379, 0.8037, 0.2864], ["O", 0.0603, 0.5438, 0.7861], ["O", 0.8747, 0.7571, 0.6576], ["Hf", 0.9648, 0.1684, 0.838], ["O", 0.3472, 0.3637, 0.2101], ["O", 0.1076, 0.2676, 0.5484], ["O", 0.498, 0.1484, 0.9994], ["Mg", 0.1714, 0.6837, 0.7293], ["O", 0.5297, 0.4972, 0.2283], ["O", 0.8508, 0.8086, 0.4165], ["O", 0.0528, 0.7636, 0.8542], ["O", 0.8664, 0.2955, 0.4597], ["O", 0.2699, 0.8624, 0.3705], ["O", 0.4972, 0.5494, 0.7749], ["Hf", 0.2335, 0.5743, 0.464], ["Hf", 0.1956, 0.9987, 0.2462], ["Mg", 0.5218, 0.0692, 0.1596], ["O", 0.8061, 0.4053, 0.2076], ["Hf", 0.9037, 0.6391, 0.8101], ["Hf", 0.5318, 0.047, 0.5383], ["O", 0.0052, 0.7134, 0.1132], ["Hf", 0.3226, 0.5503, 0.1818], ["Hf", 0.6966, 0.5459, 0.2854], ["O", 0.8973, 0.6155, 0.2984], ["O", 0.6902, 0.6575, 0.0776], ["O", 0.5372, 0.7593, 0.9098], ["O", 0.3033, 0.3917, 0.4425], ["Hf", 0.4039, 0.4143, 0.6877], ["O", 0.3732, 0.723, 0.1304], ["O", 0.692, 0.3492, 0.666], ["O", 0.177, 0.1466, 0.357], ["O", 0.0223, 0.9351, 0.2456], ["Hf", 0.3833, 0.8598, 0.0043], ["Hf", 0.8188, 0.3479, 0.0312], ["O", 0.316, 0.2464, 0.6828], ["Mg", 0.1446, 0.7019, 0.9968], ["O", 0.5069, 0.4596, 0.5494], ["O", 0.1672, 0.58, 0.2904], ["Hf", 0.2772, 0.212, 0.5041], ["Hf", 0.7921, 0.9109, 0.7375], ["O", 0.1064, 0.701, 0.5343], ["Hf", 0.0472, 0.4241, 0.6467], ["Hf", 0.4639, 0.3294, 0.0679], ["Hf", 0.0307, 0.2799, 0.3785], ["Mg", 0.1479, 0.2794, 0.0912], ["O", 0.0454, 0.4833, 0.4705], ["Hf", 0.4554, 0.7384, 0.7363], ["O", 0.1624, 0.901, 0.6907], ["O", 0.6852, 0.9278, 0.5948], ["Hf", 0.6908, 0.8352, 0.0114], ["Hf", 0.908, 0.8003, 0.2345], ["Hf", 0.0175, 0.5342, 0.1662], ["Hf", 0.7821, 0.2138, 0.6019], ["O", 0.3043, 0.7474, 0.8588], ["O", 0.6133, 0.7205, 0.3089], ["O", 0.8726, 0.0694, 0.7005], ["O", 0.9679, 0.0036, 0.9327], ["O", 0.0659, 0.3637, 0.223], ["O", 0.2366, 0.4867, 0.6501], ["O", 0.8087, 0.788, 0.8794], ["O", 0.7722, 0.175, 0.1238], ["O", 0.3259, 0.6978, 0.6056], ["O", 0.9785, 0.2439, 0.0093], ["O", 0.6012, 0.7031, 0.6242], ["O", 0.8115, 0.9149, 0.1309], ["O", 0.3325, 0.995, 0.8852], ["O", 0.5483, 0.8973, 0.1092], ["Hf", 0.2762, 0.8737, 0.5589], ["O", 0.1228, 0.1055, 0.1202], ["O", 0.924, 0.1585, 0.2885], ["O", 0.177, 0.5403, 0.0656], ["O", 0.5362, 0.9116, 0.4079], ["O", 0.3771, 0.6387, 0.3566], ["O", 0.6618, 0.3907, 0.3847], ["O", 0.4634, 0.2103, 0.46], ["O", 0.9178, 0.4986, 0.0055], ["O", 0.477, 0.297, 0.8304], ["O", 0.6769, 0.9835, 0.8776], ["O", 0.3362, 0.0423, 0.5282], ["O", 0.7287, 0.5616, 0.8179], ["O", 0.2915, 0.2807, 0.9925], ["O", 0.6916, 0.1342, 0.4523], ["Hf", 0.9315, 0.6481, 0.4965], ["Hf", 0.7457, 0.2404, 0.305], ["O", 0.7845, 0.231, 0.8808], ["O", 0.555, 0.2366, 0.2285], ["O", 0.4275, 0.5043, 0.0153], ["O", 0.1981, 0.8718, 0.0379], ["Hf", 0.9361, 0.0738, 0.1199], ["O", 0.1437, 0.1291, 0.8266], ["Hf", 0.6753, 0.5239, 0.637], ["Hf", 0.3257, 0.1747, 0.8556], ["Hf", 0.6735, 0.7869, 0.4736], ["Hf", 0.4778, 0.3678, 0.3633], ["O", 0.8823, 0.5313, 0.639], ["O", 0.4438, 0.9, 0.6537], ["O", 0.366, 0.9768, 0.1853], ["O", 0.6381, 0.3904, 0.0038], ["Hf", 0.137, 0.9342, 0.8707], ["O", 0.7365, 0.6, 0.4699], ["O", 0.6091, 0.1308, 0.6842], ["Hf", 0.5902, 0.565, 0.9498], ["Hf", 0.6214, 0.1661, 0.8597], ["O", 0.9383, 0.2944, 0.7092]]}, "structure_after_r2scan": {"lattice_angstrom": [[11.055, 0.067, -0.187], [0.067, 11.085, -0.087], [-0.187, -0.087, 10.724]], "sites_fractional": [["Hf", 0.433, 0.7965, 0.3011], ["O", 0.0637, 0.5442, 0.7951], ["O", 0.8654, 0.7532, 0.6565], ["Hf", 0.9673, 0.1688, 0.8321], ["O", 0.3487, 0.3718, 0.2131], ["O", 0.1113, 0.2683, 0.5454], ["O", 0.4922, 0.1495, 0.9993], ["Mg", 0.1739, 0.6758, 0.733], ["O", 0.5322, 0.4946, 0.2228], ["O", 0.8523, 0.8071, 0.4167], ["O", 0.055, 0.7691, 0.8486], ["O", 0.8662, 0.2912, 0.4588], ["O", 0.2643, 0.857, 0.3755], ["O", 0.4962, 0.5477, 0.7729], ["Hf", 0.2336, 0.5734, 0.4678], ["Hf", 0.1952, 0.9898, 0.2361], ["Mg", 0.5154, 0.0707, 0.1628], ["O", 0.8043, 0.4012, 0.2054], ["Hf", 0.904, 0.6329, 0.817], ["Hf", 0.5365, 0.0505, 0.5385], ["O", 0.0017, 0.7137, 0.1097], ["Hf", 0.3232, 0.5519, 0.1774], ["Hf", 0.6965, 0.5488, 0.2813], ["O", 0.8999, 0.6147, 0.2953], ["O", 0.6915, 0.655, 0.0849], ["O", 0.5382, 0.7528, 0.9107], ["O", 0.307, 0.3926, 0.4542], ["Hf", 0.4054, 0.4089, 0.6844], ["O", 0.3827, 0.7225, 0.1342], ["O", 0.6899, 0.3531, 0.6608], ["O", 0.1763, 0.1459, 0.3461], ["O", 0.0221, 0.9345, 0.2478], ["Hf", 0.386, 0.8576, 0.0062], ["Hf", 0.8184, 0.3489, 0.0243], ["O", 0.3142, 0.2449, 0.6825], ["Mg", 0.1409, 0.7089, 0.9995], ["O", 0.5076, 0.4647, 0.5471], ["O", 0.1668, 0.5808, 0.2904], ["Hf", 0.2789, 0.2109, 0.4971], ["Hf", 0.8104, 0.9127, 0.7473], ["O", 0.1013, 0.6904, 0.545], ["Hf", 0.0513, 0.4247, 0.6498], ["Hf", 0.4642, 0.3326, 0.066], ["Hf", 0.0278, 0.2813, 0.3758], ["Mg", 0.1434, 0.2675, 0.0903], ["O", 0.0431, 0.478, 0.4686], ["Hf", 0.4568, 0.7348, 0.7323], ["O", 0.1577, 0.9186, 0.6874], ["O", 0.6884, 0.93, 0.6067], ["Hf", 0.6894, 0.8307, 0.0097], ["Hf", 0.9097, 0.8016, 0.2359], ["Hf", 0.0216, 0.5365, 0.1642], ["Hf", 0.7818, 0.2172, 0.6028], ["O", 0.3046, 0.7526, 0.8572], ["O", 0.6077, 0.7182, 0.3146], ["O", 0.8754, 0.0728, 0.6908], ["O", 0.959, 0.9993, 0.9156], ["O", 0.065, 0.3645, 0.2182], ["O", 0.2404, 0.4915, 0.6591], ["O", 0.8136, 0.784, 0.8858], ["O", 0.7641, 0.1733, 0.1091], ["O", 0.3225, 0.7029, 0.6012], ["O", 0.9726, 0.2398, 0.01], ["O", 0.5981, 0.7021, 0.6208], ["O", 0.8102, 0.915, 0.1321], ["O", 0.3264, 0.9961, 0.8958], ["O", 0.5511, 0.9132, 0.0895], ["Hf", 0.2775, 0.883, 0.5656], ["O", 0.1162, 0.094, 0.1077], ["O", 0.9208, 0.1601, 0.2802], ["O", 0.1759, 0.5477, 0.0605], ["O", 0.5397, 0.9098, 0.4133], ["O", 0.3766, 0.6305, 0.3601], ["O", 0.6647, 0.3941, 0.3858], ["O", 0.4639, 0.2138, 0.4587], ["O", 0.9146, 0.4987, 0.998], ["O", 0.4738, 0.2993, 0.8374], ["O", 0.6868, 0.9825, 0.8784], ["O", 0.3433, 0.0444, 0.5253], ["O", 0.7273, 0.5622, 0.82], ["O", 0.2881, 0.281, 0.9962], ["O", 0.6896, 0.1353, 0.4499], ["Hf", 0.9302, 0.6444, 0.4974], ["Hf", 0.7422, 0.2432, 0.3001], ["O", 0.7845, 0.2337, 0.8667], ["O", 0.5553, 0.2393, 0.2275], ["O", 0.4246, 0.5046, 0.0106], ["O", 0.2, 0.8715, 0.0492], ["Hf", 0.9282, 0.0703, 0.1158], ["O", 0.1438, 0.1324, 0.8328], ["Hf", 0.676, 0.5246, 0.6335], ["Hf", 0.3276, 0.174, 0.8587], ["Hf", 0.6803, 0.7897, 0.4816], ["Hf", 0.4806, 0.373, 0.368], ["O", 0.8854, 0.5288, 0.6429], ["O", 0.4436, 0.8999, 0.6623], ["O", 0.3719, 0.968, 0.1971], ["O", 0.637, 0.3889, 0.0006], ["Hf", 0.1376, 0.9381, 0.872], ["O", 0.7399, 0.6011, 0.4693], ["O", 0.606, 0.1367, 0.6896], ["Hf", 0.588, 0.5619, 0.9502], ["Hf", 0.6258, 0.1599, 0.8701], ["O", 0.9435, 0.2988, 0.709]]}, "run_times": ["r²SCAN and HSE06 on the channel's crystal in our DFT code (8 atoms): 8 s on 16 vCPUs (Intel Xeon).", "melt, quench and vibrations of the glass with PET-MAD, 6 runs (104 atoms): 1,799 to 2,653 s each on 4 vCPUs (AMD EPYC).", "r²SCAN relaxation of the glass in our DFT code, 6 runs (104 atoms): 200 to 712 s each on 16 vCPUs (AMD EPYC).", "levels of the glass in our DFT code, once with HSE06 and twice with dielectric-dependent PBE0, 6 runs (104 atoms): 451 to 629 s each on 16 vCPUs (AMD EPYC).", "melt and quench of the insulator on the channel with PET-MAD, 10 runs (273 atoms): 1,265 to 5,792 s each on 16 vCPUs (AMD EPYC).", "r²SCAN relaxation of the stack in our DFT code, 10 runs (369 atoms): 185 to 713 s each on 16 vCPUs (AMD EPYC, Intel Xeon)."]}